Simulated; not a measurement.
{"formula": "Sc2Cr4In3C3", "space_group": "C2/c", "property": "Bader charges", "method": {"name": "r²SCAN, with Bader's analysis of the density", "program": "our DFT code", "known_error": "In our tests on over 100 crystals, our DFT code's and VASP's mean charges of an element differed by 0.01 e in the median, and by about 0.3 e at most, in perchlorates, where our DFT code's match a calculation with all the electrons."}, "notes": ["A Bader charge is not an oxidation state: in a salt it's usually smaller, and in an alloy it also counts how the atoms share the space.", "Our own script averages the atoms' charges, and gives any maximum of the density on a bond between two like atoms of a non-metal or metalloid to those atoms.", "Electrons between the atoms, as in an electride, count as an atom's unless the density has a maximum there.", "The remaining notes are on the crystal's structure and ground state.", "r²SCAN can give a metal moments that are too large, or that the real one lacks, and can choose the wrong order."], "values": {"mean_charges_e": {"Sc": 1.61, "Cr": 0.96, "In": -0.58, "C": -1.78}, "mean_basin_volumes_Å3": {"Sc": 10.4, "Cr": 11.1, "In": 24.3, "C": 12.5}}, "structure": {"cell": {"a": 9.412, "b": 5.437, "c": 14.086, "beta": 103}, "sites": [["Sc", "8f", 0.0475, 0.0795, 0.9065], ["Cr", "8f", 0.1073, 0.4092, 0.07], ["Cr", "8f", 0.2301, 0.421, 0.43], ["In", "4e", 0, 0.5243, 0.25], ["In", "8f", 0.1976, 0.1136, 0.2518], ["C", "4c", 0.25, 0.25, 0], ["C", "8f", 0.0874, 0.2624, 0.4999]], "relaxed_in": "r²SCAN", "starting_structure": "a calculated one from the Open Quantum Materials Database"}, "ground_state": {"method": "r²SCAN", "program": "our DFT code", "energy_above_hull_meV_per_atom": 0, "magnetic_order": "antiferromagnetic"}, "run_times": {"this_property": ["Our DFT code, r²SCAN single point with Bader charges (24 atoms, 243 k-points, spin-polarised): 5.2 min on 16 vCPUs (Intel Xeon)."]}}